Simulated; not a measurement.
{"formula": "KCo5S8", "space_group": "C2/m", "property": "orbital make-up of the electronic states", "method": {"name": "r²SCAN, with Löwdin's projections of the states", "program": "our DFT code", "known_error": "In our tests on 61 crystals, our DFT code and VASP agreed within 0.05 eV on a centre and 1 point on a share nine times in ten, but another choice of orbitals often changes a share by 10 to 60% of itself, and typically moves a centre by 0.1 eV, or by 0.3 for an early metal's d and 0.7 for a metal's p."}, "notes": ["Our DFT code projects the states on free atoms' orbitals, made orthogonal by Löwdin's method, and our own script averages over energy, so counts and shares are approximate.", "A shell's centre is the mean energy of the middle 80% of its filled states, over all its element's atoms, and its marks are the means around their 10% and 90% points. Its count includes its share of the bonds, so a formally empty shell has one too.", "Energies are from the valence-band top, and states are counted down to −12 eV, or −17 for K 3p and S 3p. A shell may have gaps between its marks, so its centre is a mean and needn't be a level. Weight in a distant band can pull a mark far out, and the centre too.", "The shares of the highest filled and the lowest empty state are means over any states that are degenerate with them. Those within 0.3 eV can differ, since a flatter band nearby can outweigh that state.", "The rest of the states lies in shells that aren't named, such as most elements' outer s, or in no orbital, as between the atoms. Most metals' empty p shells aren't projected on, so their neighbours' counts and shares take in part of that weight."], "caution": "The crystal's structure or ground state is in some doubt; see the notes after the results.", "structure": {"cell": {"a": 17.245, "b": 3.332, "c": 8.204, "beta": 106.6}, "sites": [["K", "2a", 0, 0, 0], ["Co", "2d", 0, 0.5, 0.5], ["Co", "4i", 0.1591, 0, 0.4737], ["Co", "4i", 0.2035, 0, 0.8263], ["S", "4i", 0.0779, 0, 0.6353], ["S", "4i", 0.2608, 0, 0.3459], ["S", "4i", 0.3242, 0, 0.0184], ["S", "4i", 0.4151, 0, 0.6674]], "relaxed_in": "r²SCAN", "starting_structure": "a calculated one from the Alexandria database"}, "values": {"filled_shells": {"K 3p": {"electrons_per_atom": 6.0, "centre_eV": -14.32, "lower_mark_eV": -14.7, "upper_mark_eV": -14.0}, "Co 3d": {"electrons_per_atom": 7.7, "centre_eV": -1.93, "lower_mark_eV": -4.4, "upper_mark_eV": -0.7}, "S 3p": {"electrons_per_atom": 4.6, "centre_eV": -3.88, "lower_mark_eV": -6.3, "upper_mark_eV": -0.9}}, "shares_within_0.3_eV_of_the_valence_band_top_percent": {"S 3p": 55, "Co 3d": 43, "the rest": 2}, "shares_within_0.3_eV_of_the_conduction_band_bottom_percent": {"Co 3d": 60, "S 3p": 33, "the rest": 8}, "shares_of_the_highest_filled_state_percent": {"S 3p": 59, "Co 3d": 39, "the rest": 2}, "shares_of_the_lowest_empty_state_percent": {"Co 3d": 66, "S 3p": 27, "the rest": 8}}, "ground_state": {"method": "r²SCAN", "program": "our DFT code", "energy_above_hull_meV_per_atom": 13, "magnetic_order": "none"}, "notes_on_the_results": {"notes": ["The highest energy at which K 3p holds most of the states is −14.03 eV, with no empty range between that and the next filled states.", "The remaining notes are on the crystal's structure and ground state.", "In r²SCAN, a gap as narrow as this crystal's is often half the real one, or less."]}, "run_times": {"this_property": ["Our DFT code, r²SCAN single point with density of states (14 atoms, 324 k-points, 2,023-point k-mesh for the density of states): 90 s on 16 vCPUs (Intel Xeon)."]}}